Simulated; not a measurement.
{"formula": "Th5BS4", "space_group": "I4/m", "property": "relaxed structure and formation energy", "method": {"name": "r²SCAN", "program": "our DFT code", "known_error": "On compounds other than oxides and halides in our tests, it missed measured formation enthalpies by 0.06 eV per atom and volumes by 1.6% on average. Its competing phases and elements may have used any of our builds. Put on one zero, their energies agreed within 0.13 meV per atom in nine of ten, but about one magnetic run in fifty ended in another state."}, "notes": ["A learned potential took the relaxation's first steps, and DFT finished it. No distortion of lower symmetry was looked for, except any that an order of spins or orbitals brings, so the crystal may be unstable against one.", "The values with spin–orbit coupling rest on a further run, with no atom moved. All the others leave it out. In our tests on ThN and ThTe, the coupling raised the formation energy by 0.01 eV per atom in our DFT code, but by 0.06 and 0.03 in VASP.", "The hull is built from a list of measured and predicted phases of these elements, in the same method. Most of those were relaxed by a learned potential and then loosely by DFT, which in a few left the potential's cell as it was.", "In our tests the cohesive energies of Th to Cm missed by up to 1 eV per atom.", "The states at the Fermi level are averaged over about 0.1 eV.", "A label such as Th1 counts that element's sites, in the structure's order.", "The formation energy is relative to fcc Th, α-rhombohedral B and orthorhombic S₈.", "Our list of phases has no other structure of this formula, so none was compared.", "Thorium has no stable isotope, so this crystal is radioactive."], "values": {"formation_energy_eV_per_atom": -1.735, "energy_above_hull_meV_per_atom": 9, "cohesive_energy_eV_per_atom": 6.51, "band_gap_eV": 0.0, "states_at_fermi_level_per_eV_per_atom": 0.5, "unenhanced_sommerfeld_coefficient_mJ_per_K2_per_mol_of_atoms": 1.19, "density_g_per_cm3": 9.22, "volume_Å3_per_atom": 23.39, "magnetic_order": "none", "formation_energy_with_spin_orbit_eV_per_atom": -1.726, "band_gap_with_spin_orbit_eV": 0.0, "states_at_fermi_level_with_spin_orbit_per_eV_per_atom": 0.5, "dimensions_of_bonding": 3, "is_polar": false, "nearest_neighbours_Å": {"Th–B": 2.71, "Th–S": 2.86}, "neighbours": {"Th1": "2 B at 2.85 Å, 4 S at 2.88 Å and 8 Th at 3.94 Å [ThB₂S₄ octahedron]", "Th2": "1 B at 2.71 Å, 5 S at 2.86 to 2.97 Å and 11 Th at 3.83 to 4.17 Å [ThBS₅ octahedron, angles 85 to 93°]", "B": "6 Th (4 at 2.71 and 2 at 2.85 Å)", "S": "6 Th at 2.86 to 2.97 Å"}, "lowest_mixture_of_other_formulas": [{"formula": "Th6BS5", "space_group": "C2/m", "share_of_atoms": 0.8, "formation_energy_eV_per_atom": -1.797, "structure_is_from": "Alexandria"}, {"formula": "Th3BS2", "space_group": "C2/m", "share_of_atoms": 0.2, "formation_energy_eV_per_atom": -1.528, "structure_is_by_analogy": true}], "energy_above_that_mixture_meV_per_atom": 9}, "structure": {"cell": {"a": 9.053, "c": 5.708}, "sites": [["Th", "2a", 0, 0, 0], ["Th", "8h", 0.2168, 0.403, 0], ["B", "2b", 0, 0, 0.5], ["S", "8h", 0.0963, 0.6967, 0]], "relaxed_in": "r²SCAN", "before_relaxation": {"source": "a calculated one from the Alexandria database", "space_group": "I4/m", "cell": {"a": 9.04, "c": 5.695}, "sites": [["Th", "2a", 0, 0, 0], ["Th", "8h", 0.215, 0.4032, 0], ["B", "2b", 0, 0, 0.5], ["S", "8h", 0.0969, 0.6976, 0]]}}, "notes_on_the_results": {"notes": ["Through its 4 S, Th1 shares edges with 4 Th, and corners with 12 Th (Th–S–Th 87 to 175°). Through its 5 S, Th2 shares edges with 8 Th, and corners with 9 Th (Th–S–Th 83 to 178°). That count leaves out B.", "The relaxed crystal is itself among the listed phases, one from Alexandria.", "No lower state came from starting with parallel spins."]}, "run_times": {"relaxation_and_ground_state": ["The learned potential PET-MAD, first guess at the structure, which DFT may not use (10 atoms): 12 s on 4 vCPUs (Intel Xeon).", "Our DFT code, r²SCAN single point, 5 runs (10 atoms): from 6 s (45 k-points, spin-polarised) to 33 s (384 k-points) on 4 vCPUs, summing to 72 s.", "Our DFT code, r²SCAN relaxation (10 atoms, 160 k-points, 5 steps): 24 s on 4 vCPUs (Intel Xeon 6975P-C).", "Our DFT code, r²SCAN single point with band energies (10 atoms, 180 k-points, bands at 125 k-points): 42 s on 4 vCPUs (Intel Xeon).", "Our DFT code, r²SCAN single point with density of states (10 atoms, 5×5×5 k-mesh, 10×10×10 k-mesh for the density of states): 26 s on 4 vCPUs (Intel Xeon Platinum 8375C).", "Our DFT code, r²SCAN+SOC single point with density of states (10 atoms, 5×5×5 k-mesh, 10×10×10 k-mesh for the density of states): 24 s on 16 vCPUs (Intel Xeon Platinum 8488C).", "Together these used 18 vCPU-minutes."]}}